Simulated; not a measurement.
{"formula": "Cr5CoIr6", "space_group": "Immm", "property": "Bader charges", "method": {"name": "r²SCAN, with Bader's analysis of the density", "program": "our DFT code", "known_error": "In our tests on over 100 crystals, our DFT code's and VASP's mean charges of an element differed by 0.01 e in the median, and by about 0.3 e at most, in perchlorates, where our DFT code's match a calculation with all the electrons."}, "notes": ["Sites are numbered by element in the order of the structure's list, and are given only where an element's atoms differ by 0.05 e or more.", "A Bader charge is not an oxidation state: in a salt it's usually smaller, and in an alloy it also counts how the atoms share the space.", "Our own script averages the atoms' charges, and gives any maximum of the density on a bond between two like atoms of a non-metal or metalloid to those atoms.", "Electrons between the atoms, as in an electride, count as an atom's unless the density has a maximum there.", "The values leave out spin–orbit coupling.", "The remaining notes are on the crystal's structure and ground state.", "r²SCAN puts the magnetic metals Cr, Fe and Co too low in energy beside many of their compounds, so one that has been made can seem unstable, most of all where that element is among its competing phases.", "r²SCAN can give a metal moments that are too large, or that the real one lacks, and can choose the wrong order.", "r²SCAN's large moments on Cr made several metals' volumes over 5% too large in our tests."], "structure": {"cell": {"a": 3.822, "b": 7.34, "c": 11.468}, "sites": [["Cr", "2a", 0, 0, 0], ["Cr", "4i", 0, 0, 0.3311], ["Cr", "4j", 0.5, 0, 0.1625], ["Co", "2d", 0.5, 0, 0.5], ["Ir", "4h", 0, 0.2414, 0.5], ["Ir", "8l", 0, 0.2549, 0.1651]], "relaxed_in": "r²SCAN", "starting_structure": "a calculated one from the Alexandria database"}, "values": {"mean_charges_e": {"Cr": 0.97, "Co": 0.36, "Ir": -0.87}, "charges_of_unlike_sites_e": {"Cr1": 0.93, "Cr2": 1.0, "Cr3": 0.96}, "mean_basin_volumes_Å3": {"Cr": 9.4, "Co": 10.0, "Ir": 17.3}}, "ground_state": {"method": "r²SCAN", "program": "our DFT code", "energy_above_hull_meV_per_atom": 12, "magnetic_order": "antiferromagnetic"}, "run_times": {"this_property": ["Our DFT code, r²SCAN single point with Bader charges (24 atoms, 270 k-points, spin-polarised): 59 s on 16 vCPUs (AMD EPYC)."]}}